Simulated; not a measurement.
{"formula": "Al4CON2", "space_group": "I-42m", "property": "Pockels effect", "method": {"name": "r²SCAN perturbation theory for χ⁽²⁾, the Raman tensors, the Born charges and the vibrations at Γ, in a clamped cell at 0 K and at low optical frequency", "program": "The DFT code for χ⁽²⁾, the Raman tensors and the refractive indices for the vibrations, the Born charges and the clamped permittivity for the crystal's structure, with our own scripts for combining those by Veithen, Gonze and Ghosez's formula", "known_error": "In our tests on ten bulk crystals with gaps over 1.5 eV in r²SCAN, a main entry was typically 16% from the measured one and 0.6 to 1.3 times it, but three or four times off against films of AlN and GaN, and other entries were rougher."}, "notes": ["r is in Voigt's notation, with x, y and z along a, b and c. Symmetry gives the entries that aren't listed, and all change sign in the inverted crystal.", "Each largest value is over all polarisations of the light and directions of the field. The field's sense, which isn't given, is the one that makes r positive, and its parts' signs follow that.", "A field E changes the refractive index n by −n³rE/2.", "The remaining notes are on the crystal's structure and ground state.", "The gap in r²SCAN is typically 20 to 30% too narrow, by our tests."], "values": {"largest_r_pm_per_V": 0.74, "largest_n3r_pm_per_V": 7.38, "largest_n3r_over_the_permittivity_along_the_field_pm_per_V": 0.8, "of_the_largest_r": {"light_polarised": "at θ = 54° from z and φ = 45° from x", "field": "at θ = 56° from z and φ = 45° from x", "electrons_part_pm_per_V": -0.1, "ions_part_pm_per_V": 0.84, "clamped_permittivity_along_the_field": 9.19, "vibrations_that_give_most": [{"frequency_cm-1": 647, "part_pm_per_V": 0.36, "kinetic_energy": "74% on N and 26% on Al"}, {"frequency_cm-1": 680, "part_pm_per_V": 0.12, "kinetic_energy": "79% on N and 19% on Al"}, {"frequency_cm-1": 797, "part_pm_per_V": 0.12, "kinetic_energy": "75% on C and 19% on Al"}]}, "r_pm_per_V": {"r41": -0.64, "r63": -0.62}, "electrons_parts_pm_per_V": {"r41": 0.09, "r63": 0.09}, "ions_parts_pm_per_V": {"r41": -0.73, "r63": -0.71}, "refractive_indices_for_light_polarised": {"across c": 2.161, "along c": 2.149}}, "structure": {"cell": {"a": 4.391, "c": 8.96}, "sites": [["Al", "8i", 0.2441, 0.2441, 0.1277], ["C", "2a", 0, 0, 0], ["O", "2b", 0, 0, 0.5], ["N", "4d", 0, 0.5, 0.25]], "relaxed_in": "r²SCAN", "starting_structure": "a calculated one from the Alexandria database"}, "ground_state": {"method": "r²SCAN", "program": "dft", "energy_above_hull_meV_per_atom": 72, "magnetic_order": "none"}, "notes_on_the_results": {"notes": ["The electrons' response keeps r²SCAN's own gap, which is about 2.5 eV on its k-mesh, though a mesh can miss the band edges. The cell is clamped, as above its acoustic resonances, so the part that a piezoelectric strain adds is left out.", "The product n³r is largest for about the same light and field as r.", "The ratio of n³r to the clamped permittivity along the field is largest for about the same light and field as r.", "The structure was relaxed with older ones. The vibrations and the Born charges have the older ones too."]}, "run_times": {"this_property": ["r²SCAN DFPT Γ-point phonons, permittivity and Born charges with their ground state (8 atoms, 128 k-points, further k-points of its own for the field's response): 17 s on 4 vCPUs (AMD EPYC).", "r²SCAN DFPT Raman tensors and χ⁽²⁾ with their ground state (8 atoms, 4×4×4 k-mesh, further k-points of its own for the field's response): 56 s on 16 vCPUs (Intel Xeon).", "Together these used 16 vCPU-minutes."]}}